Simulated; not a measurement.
{"formula": "Ba", "space_group": "Im-3m", "property": "the elastic constants, and the bulk, shear and Young's moduli, in HSE06", "method": {"name": "small strains in HSE06, starting from the crystal as relaxed in HSE06", "program": "dft", "run_in": "HSE06", "as_run": ["The DFT code strained the relaxed crystal in HSE06. Its stresses are corrected for a coarse k-mesh by runs of r²SCAN. r²SCAN has next to no gap there, so that correction is rough."], "in_general": "The crystal is relaxed in HSE06, with D3 dispersion if its ground state is in HSE06+D3 or has layers, chains or molecules, and strained slightly along each independent direction, in its magnetic order. Each cell's atoms are relaxed on a coarse k-mesh, and r²SCAN's change of stress on a fine one corrects for that, except in magnetic, correlated or nearly gapless insulators. The moduli are Hill's means at 0 K. The DFT code relaxes the crystal and each strained cell's atoms, and gives the stresses. Our own scripts combine them and fit the constants."}, "caution": "Some of these results are doubtful; see the notes after them.", "structure": {"cell": {"a": 5.118}, "sites": [["Ba", "2a", 0, 0, 0]], "relaxed_in": "HSE06", "starting_structure": "a measured one from the Crystallography Open Database"}, "values": {"bulk_modulus_in_HSE06_in_GPa": 8, "shear_modulus_in_HSE06_in_GPa": 5, "Young's_modulus_in_HSE06_in_GPa": 13}, "notes_on_the_results": {"notes": ["The DFT code strained the relaxed crystal in HSE06. Its stresses are corrected for a coarse k-mesh by runs of r²SCAN. r²SCAN has next to no gap there, so that correction is rough.", "Elastic constants in GPa (atoms relaxed under strains of about 2%): C₁₁ = 11.3, C₁₂ = 7.1, C₄₄ = 10.1.", "A polycrystal, by Hill's mean: bulk modulus 8.5 GPa, shear modulus 5.4 GPa, Young's modulus 13.5 GPa, Poisson's ratio 0.23. The crystal is so anisotropic that the mean is only a rough guide, since Reuss's and Voigt's bounds put the shear modulus between 4.0 and 6.9 GPa.", "With 1,000 k-points on the coarse mesh in place of 729, the bulk and shear moduli are 8.3 and 5.4 GPa, and single strains' stiffnesses move by up to 3%.", "Held at the hybrid's lattice and not its own, and with its atoms relaxed, r²SCAN gives a bulk modulus of 7.8 GPa and a shear modulus of 5.6 GPa."], "on_the_method": {"caveats": ["With 1,000 k-points on the coarse mesh in place of 729, the bulk and shear moduli are 8.3 and 5.4 GPa, and single strains' stiffnesses move by up to 3%."]}}, "run_times": {"this_calculation": ["r²SCAN relaxation in a fixed cell for the elastic constants (1 atom, 19×19×19 k-mesh, 1 step): 5 s on 4 vCPUs (AMD EPYC).", "r²SCAN relaxation in a fixed cell for the elastic constants, 2 runs (1 atom, 19×19×19 k-mesh, 1 step): 5 to 7 s each on 16 vCPUs (AMD EPYC).", "HSE06 relaxation in a fixed cell for the elastic constants, 2 runs (1 atom, 9×9×9 k-mesh, 1 step): 29 to 39 s each on 16 vCPUs.", "r²SCAN single point for the elastic constants, 6 runs (1 atom): from 2 s (9×9×9 k-mesh) to 10 s (19×19×19 k-mesh) on 4 vCPUs, summing to 31 s.", "HSE06 single point for the elastic constants, 2 runs (1 atom, 10×10×10 k-mesh): 28 to 34 s each on 16 vCPUs (AMD EPYC).", "Together these used 40 vCPU-minutes."]}}